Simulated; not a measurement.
{"formula": "BaSrPtGe", "space_group": "R3m", "property": "band gap", "method": {"name": "HSE06, without phonons or spin–orbit coupling", "program": "dft", "known_error": "In our tests HSE06 closed several narrow gaps, of up to 0.3 eV, and an optical one of 0.75 eV. A zero can also be false where the real crystal has a lower symmetry."}, "structure": {"cell": {"a": 4.424, "c": 25.242}, "sites": [["Ba", "3a", 0, 0, 0], ["Sr", "3a", 0, 0, 0.1616], ["Pt", "3a", 0, 0, 0.7507], ["Ge", "3a", 0, 0, 0.4182]], "relaxed_in": "r²SCAN+rVV10", "starting_structure": "a calculated one from the Alexandria database"}, "values": {"band_gap_eV": 0.0, "band_gap_with_spin_orbit_eV": null}, "ground_state": {"method": "r²SCAN+rVV10", "program": "dft", "energy_above_hull_meV_per_atom": 101, "band_gap_eV": 0.0, "band_gap_with_spin_orbit_eV": 0.0, "magnetic_order": "none"}, "notes_on_the_results": {"notes": ["HSE06 with spin–orbit coupling wasn't run, since so plain a metal would have no gap with it either."]}, "run_times": {"this_property": ["HSE06 single point with band energies (4 atoms, 108 k-points, bands at 5 k-points): 22 s on 16 vCPUs (AMD EPYC)."]}}